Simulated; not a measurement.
{"material": "amorphous SiO₂/largely crystalline HfO₂ with an oxide layer of 50% Ga and 50% Gd", "family": "dipole layers between amorphous silica and largely crystalline hafnia", "design": {"dopant": "Ga", "codopant": "Gd", "share": 50}, "added_cations_1e14_per_cm2": {"Ga": 3.63, "Gd": 3.63}, "method": "Learned potentials made this structure. NEP89 quenched the two films, and PET-MAD relaxed them, and then, with every mass set to 25 u, melted the middle of the stack at 5000 K, held it at 3200 K for 4.5 ps, cooled it to 1400 K in 9 ps and then to 100 K, and relaxed it. r²SCAN in VASP at 420 eV (PAW, Γ point, dipole correction) then relaxed it for up to 12 steps, towards 0.12 eV/Å. Atoms tagged 0 stayed where the potentials put them, and those tagged 2 moved as one body. A threshold shift is the vacuum step of a blank, which is the same stack with a layer of HfO₂, less this stack's. The learned potential is poor for open 4f shells, so it melted Y in place of Gd, and only the DFT relaxation tells the two apart. There Gd is trivalent, with its 4f electrons held in the core, so their levels are left out of the gap. Our DFT code has no PAW file of Eu, Gd or Yb with 4f in the core, so VASP calculated these cells. The undoped ones are our DFT code's.", "check_against_measurements": "This method missed its check: for six elements, differences between mean shifts were 0.32 V off, where 0.25 was allowed and predicting no change gives 0.44. That supports a large change's direction, and not its size. The other quantities are unchecked. No measured shift was compared for Ga. Measured with Gd alone, in other stacks: about −0.35 V from a cap of unknown dose, though +0.11 V without the gate's silicon overlayer (Caraveo-Frescas et al., Applied Physics Letters, 2012).", "limits": "There is no silicon channel, gate metal or fixed charge, and the layer was put at the interface by hand. The potentials have no explicit long-range electrostatics. PET-MAD's energies favour large dipoles more than r²SCAN's do, so it probably exaggerates differences between layers. The slab's free faces can set its gap. The melt's height is fixed by an assumed volume for each oxide, which the added thickness mostly repeats.", "note": "This is one small glass. Its step scatters from glass to glass by 0.6 to 1.2 V, depending on the layer, so only the mean of many is a prediction. A state's shares are of its weight inside VASP's PAW spheres, and another division would give other shares.", "zero_of_the_shifts": "The blank only adds HfO₂ to HfO₂, which should shift nothing, yet its vacuum step lies 0.26 ± 0.05 V from that of the stack with no layer, for an unknown cause. So the zero of these shifts is unsure by about that much, and those from the blank were mostly more negative than the measured ones. This layer's mean shift is negative from the blank and positive from the stack with no layer, so the calculation doesn't show which way it moves a threshold.", "threshold_shift_of_all_cells_V": {"mean": -0.247, "standard_error": 0.072, "cells": 127, "mean_from_the_stack_with_no_layer": 0.017}, "r2SCAN": {"vacuum_step_hafnia_less_silica_eV": -2.016, "slab_gap_eV": 3.972, "highest_filled_state_shares": {"O": 0.95, "Si": 0.01, "Hf": 0.0, "Ga": 0.01, "Gd": 0.03}, "lowest_empty_state_shares": {"O": 0.13, "Si": 0.0, "Hf": 0.87, "Ga": 0.0, "Gd": 0.0}, "threshold_shift_V": 0.017, "largest_force_left_eV_per_angstrom": 0.191, "dopants": {"Ga": {"effective_coordination_number": 4.24, "oxygen_bond_angstrom": 1.884, "share_of_its_oxygens_on_Si": 0.33, "share_of_its_oxygens_on_Hf": 0.56}, "Gd": {"effective_coordination_number": 4.96, "oxygen_bond_angstrom": 2.269, "share_of_its_oxygens_on_Si": 0.47, "share_of_its_oxygens_on_Hf": 0.35}}, "Si_O_Si_bridges": 41, "oxygens_on_one_Si": 14, "O_O_bonds": 0}, "HSE06_on_that_structure": {"slab_gap_eV": 5.175}, "structure_from_the_learned_potentials": {"cell_angstrom": [10.5, 10.5, 29.0], "elements": "O O O O Si O O Si O O O Si O O Si O O Si O O O O O O O O O O Si O Si O Si O O Si O Si O O O O Si O Si O O Si O O Si Si Si O O Si O O O O O Si Si O Si Si O Si Si Si O O O O O O O O O O O Hf Hf O Hf Hf O O O O O O O O O O O O O Hf O Hf O Hf O O O Hf O O O O Hf O O O O O Hf O Hf O Hf Hf Hf Hf Hf Hf Hf Hf O O O Hf Hf O O Hf O O O Hf O Hf Ga Gd O O Ga O Gd O O O Gd Ga O O O O O O Ga Gd", "tags": "10111101010011110011001101001001100010001001010101010111000000010100100111211111222121211122212122222212121112221111221211211111212212222222111211111111111111111111", "positions_angstrom": [[1.258, 2.065, 9.93], [8.316, 8.392, 5.617], [4.82, 3.735, 11.492], [8.949, 8.042, 13.801], [1.19, 3.07, 11.209], [6.487, 6.033, 14.965], [6.318, 6.711, 5.439], [4.096, 2.336, 11.723], [1.421, 1.264, 5.693], [3.687, 9.333, 10.333], [6.534, 1.057, 6.118], [5.37, 5.598, 6.13], [4.115, 1.417, 10.399], [4.306, 5.706, 10.054], [0.364, 6.095, 11.236], [10.378, 2.564, 12.019], [9.181, 1.003, 5.759], [1.27, 0.757, 8.99], [7.871, 3.119, 12.291], [8.507, 1.193, 10.529], [0.269, 9.429, 5.894], [5.67, 9.144, 5.926], [1.41, 7.399, 10.927], [2.947, 7.521, 8.797], [2.613, 5.385, 7.734], [6.348, 5.797, 11.919], [7.86, 4.992, 8.295], [8.038, 2.604, 7.476], [4.839, 5.374, 11.593], [3.978, 0.631, 5.894], [2.709, 4.539, 6.35], [9.592, 6.178, 10.169], [2.301, 8.454, 9.949], [3.137, 3.019, 6.647], [5.168, 0.045, 8.191], [8.206, 8.943, 8.518], [1.296, 9.752, 9.656], [0.126, 0.5, 6.276], [1.202, 4.577, 5.757], [2.591, 0.856, 8.063], [2.504, 2.667, 12.144], [9.595, 8.329, 7.939], [6.825, 8.054, 6.2], [1.223, 4.666, 10.903], [2.78, 1.459, 6.562], [6.097, 10.392, 10.567], [8.992, 4.563, 5.955], [5.949, 7.498, 15.439], [10.44, 6.802, 5.965], [4.655, 1.794, 13.16], [10.389, 5.257, 6.438], [10.276, 7.974, 14.752], [3.793, 6.082, 8.574], [3.815, 5.896, 12.798], [9.211, 3.59, 9.983], [7.658, 10.367, 10.928], [3.939, 5.173, 5.462], [8.042, 10.459, 7.952], [7.034, 8.044, 7.829], [0.086, 0.824, 7.889], [4.993, 6.322, 7.531], [9.786, 8.22, 6.324], [7.77, 4.099, 6.945], [8.25, 9.076, 10.129], [9.235, 4.966, 9.164], [4.698, 10.498, 9.782], [6.305, 4.276, 6.287], [5.329, 0.082, 6.568], [8.941, 2.596, 11.216], [7.97, 1.132, 6.84], [10.423, 5.112, 8.072], [10.102, 5.847, 12.629], [1.871, 4.674, 14.667], [10.332, 3.382, 19.603], [5.901, 6.96, 23.507], [10.096, 7.038, 20.001], [4.855, 3.469, 19.796], [7.757, 1.927, 17.755], [4.804, 10.418, 19.974], [7.425, 3.531, 19.642], [8.663, 1.709, 21.745], [1.943, 8.706, 23.133], [4.53, 10.457, 22.034], [4.44, 8.693, 18.077], [9.777, 3.459, 22.034], [6.261, 5.181, 19.431], [5.942, 5.204, 21.551], [2.004, 7.206, 19.222], [4.993, 5.276, 17.79], [7.508, 4.935, 17.428], [8.343, 6.955, 23.559], [3.091, 10.457, 23.558], [3.414, 5.207, 21.746], [7.632, 0.266, 15.17], [0.65, 6.959, 23.505], [10.164, 3.649, 16.313], [5.901, 3.456, 23.509], [0.693, 8.705, 21.548], [3.091, 3.456, 23.561], [1.943, 5.206, 23.133], [8.342, 10.456, 23.558], [7.195, 8.706, 23.135], [2.08, 6.34, 16.516], [1.943, 1.704, 23.133], [2.435, 1.944, 18.356], [0.691, 5.207, 21.547], [2.042, 10.393, 19.868], [0.638, 8.791, 19.356], [4.775, 6.839, 19.88], [3.414, 1.708, 21.745], [8.665, 8.706, 21.744], [8.663, 5.208, 21.743], [8.595, 6.932, 17.618], [7.301, 6.994, 19.233], [1.862, 9.451, 17.58], [9.581, 8.589, 17.978], [8.342, 3.458, 23.561], [5.941, 1.699, 21.551], [3.516, 6.782, 17.895], [0.691, 1.698, 21.549], [2.798, 6.444, 14.473], [9.855, 6.686, 15.753], [7.194, 1.705, 23.135], [5.951, 8.631, 19.447], [3.445, 0.036, 18.441], [0.866, 5.478, 19.498], [0.735, 1.471, 19.404], [8.975, 3.513, 17.888], [4.528, 3.458, 22.037], [6.409, 1.655, 19.344], [3.091, 6.956, 23.559], [5.942, 8.704, 21.551], [2.22, 1.067, 15.497], [9.78, 10.458, 22.032], [7.194, 5.206, 23.136], [3.414, 8.707, 21.744], [0.651, 3.459, 23.503], [4.529, 6.959, 22.034], [5.901, 10.458, 23.507], [0.65, 10.457, 23.505], [9.973, 10.46, 19.946], [3.868, 3.364, 18.012], [6.042, 8.551, 14.244], [9.78, 6.957, 22.032], [1.022, 0.045, 16.324], [6.845, 1.801, 13.788], [4.938, 1.532, 17.977], [7.133, 10.206, 18.971], [0.586, 5.202, 16.075], [7.696, 10.421, 12.539], [7.949, 5.309, 13.235], [10.029, 5.483, 18.021], [10.278, 9.446, 15.5], [10.404, 1.038, 17.554], [2.961, 2.709, 14.532], [7.678, 9.324, 14.014], [2.505, 4.756, 18.577], [7.011, 7.933, 16.66], [7.204, 3.612, 14.802], [4.347, 7.19, 15.794], [4.484, 3.537, 16.009], [1.271, 7.662, 14.171], [6.172, 4.51, 16.019], [8.478, 10.422, 17.153]]}, "structure_after_r2SCAN": {"cell_angstrom": [10.5, 10.5, 29.0], "elements": "O O O O Si O O Si O O O Si O O Si O O Si O O O O O O O O O O Si O Si O Si O O Si O Si O O O O Si O Si O O Si O O Si Si Si O O Si O O O O O Si Si O Si Si O Si Si Si O O O O O O O O O O O Hf Hf O Hf Hf O O O O O O O O O O O O O Hf O Hf O Hf O O O Hf O O O O Hf O O O O O Hf O Hf O Hf Hf Hf Hf Hf Hf Hf Hf O O O Hf Hf O O Hf O O O Hf O Hf Ga Gd O O Ga O Gd O O O Gd Ga O O O O O O Ga Gd", "tags": "10111101010011110011001101001001100010001001010101010111000000010100100111211111222121211122212122222212121112221111221211211111212212222222111211111111111111111111", "positions_angstrom": [[1.253, 2.073, 9.899], [8.316, 8.392, 5.617], [4.979, 3.704, 11.401], [9.133, 7.911, 13.679], [1.258, 3.101, 11.15], [6.921, 5.957, 14.963], [6.318, 6.711, 5.439], [4.189, 2.344, 11.613], [1.421, 1.264, 5.693], [3.738, 9.336, 10.34], [6.534, 1.057, 6.118], [5.37, 5.598, 6.13], [4.132, 1.432, 10.295], [4.356, 5.694, 10.028], [0.466, 6.09, 11.182], [10.454, 2.619, 11.995], [9.181, 1.003, 5.759], [1.27, 0.757, 8.99], [7.906, 3.008, 12.253], [8.65, 1.127, 10.513], [0.269, 9.429, 5.894], [5.67, 9.144, 5.926], [1.468, 7.408, 10.897], [2.98, 7.533, 8.787], [2.613, 5.385, 7.734], [6.524, 5.767, 11.814], [7.86, 4.992, 8.295], [8.038, 2.604, 7.476], [5.013, 5.339, 11.503], [3.978, 0.631, 5.894], [2.709, 4.539, 6.35], [9.615, 6.151, 10.205], [2.349, 8.473, 9.938], [3.137, 3.019, 6.647], [5.168, 0.045, 8.191], [8.206, 8.943, 8.518], [1.334, 9.762, 9.668], [0.126, 0.5, 6.276], [1.202, 4.577, 5.757], [2.591, 0.856, 8.063], [2.604, 2.71, 12.029], [9.595, 8.329, 7.939], [6.825, 8.054, 6.2], [1.304, 4.678, 10.781], [2.78, 1.459, 6.562], [6.15, 10.471, 10.545], [8.992, 4.563, 5.955], [6.281, 7.356, 15.506], [10.44, 6.802, 5.965], [4.719, 1.717, 13.019], [10.389, 5.257, 6.438], [10.489, 7.802, 14.594], [3.793, 6.082, 8.574], [4.041, 5.855, 12.737], [9.212, 3.58, 9.969], [7.708, 10.359, 10.895], [3.939, 5.173, 5.462], [8.042, 10.459, 7.952], [7.034, 8.044, 7.829], [0.086, 0.824, 7.889], [4.993, 6.322, 7.531], [9.786, 8.22, 6.324], [7.77, 4.099, 6.945], [8.243, 9.033, 10.126], [9.235, 4.966, 9.164], [4.738, 10.503, 9.767], [6.305, 4.276, 6.287], [5.329, 0.082, 6.568], [9.011, 2.554, 11.189], [7.97, 1.132, 6.84], [10.423, 5.112, 8.072], [10.319, 5.805, 12.623], [2.082, 4.618, 14.414], [10.768, 3.073, 19.332], [6.338, 6.618, 23.197], [10.44, 6.67, 19.638], [5.305, 3.123, 19.509], [8.105, 1.678, 17.525], [5.2, 10.096, 19.68], [7.869, 3.184, 19.462], [9.1, 1.367, 21.434], [2.38, 8.364, 22.823], [4.966, 10.115, 21.724], [4.741, 8.387, 17.871], [10.214, 3.117, 21.724], [6.75, 4.828, 19.191], [6.378, 4.862, 21.241], [2.402, 6.886, 19.015], [5.48, 4.909, 17.519], [8.021, 4.707, 17.356], [8.779, 6.613, 23.249], [3.528, 10.115, 23.248], [3.851, 4.865, 21.436], [7.861, 0.154, 15.092], [1.087, 6.617, 23.195], [10.513, 3.378, 15.978], [6.338, 3.114, 23.199], [1.13, 8.363, 21.238], [3.528, 3.114, 23.251], [2.379, 4.864, 22.823], [8.779, 10.114, 23.247], [7.632, 8.364, 22.824], [2.408, 6.084, 16.387], [2.38, 1.362, 22.823], [2.832, 1.656, 18.112], [1.128, 4.865, 21.237], [2.468, 10.091, 19.608], [1.088, 8.494, 19.075], [5.186, 6.491, 19.566], [3.851, 1.366, 21.435], [9.102, 8.364, 21.434], [9.099, 4.866, 21.433], [9.11, 6.619, 17.688], [7.729, 6.662, 19.184], [2.182, 9.207, 17.343], [10.024, 8.333, 17.77], [8.779, 3.116, 23.251], [6.378, 1.357, 21.241], [3.919, 6.433, 17.718], [1.128, 1.356, 21.239], [3.054, 6.356, 14.386], [10.105, 6.528, 15.621], [7.631, 1.363, 22.825], [6.378, 8.308, 19.092], [3.846, -0.267, 18.174], [1.334, 5.137, 19.216], [1.155, 1.166, 19.14], [9.422, 3.163, 17.594], [4.965, 3.116, 21.727], [6.802, 1.368, 19.1], [3.528, 6.614, 23.249], [6.379, 8.362, 21.241], [2.567, 0.77, 15.293], [10.216, 10.116, 21.722], [7.631, 4.864, 22.825], [3.851, 8.365, 21.434], [1.088, 3.117, 23.193], [4.966, 6.617, 21.724], [6.338, 10.116, 23.197], [1.087, 10.115, 23.195], [10.414, 10.143, 19.655], [4.28, 3.005, 17.74], [6.289, 8.472, 14.371], [10.216, 6.615, 21.722], [1.321, -0.189, 16.105], [6.888, 1.707, 13.814], [5.333, 1.205, 17.682], [7.541, 9.94, 18.838], [0.829, 5.03, 15.819], [7.753, 10.359, 12.498], [8.17, 5.224, 13.116], [10.538, 5.14, 17.725], [10.494, 9.292, 15.321], [10.737, 0.903, 17.322], [3.058, 2.57, 14.388], [7.895, 9.229, 13.927], [3.011, 4.458, 18.377], [7.238, 7.738, 16.853], [7.554, 3.483, 14.795], [4.684, 6.914, 15.735], [4.736, 3.27, 15.751], [1.52, 7.55, 14.074], [6.498, 4.398, 15.932], [8.826, 10.141, 16.981]]}, "run_times": ["melt and quench of 2 cells with the learned potential PET-MAD, 64 runs (164 atoms): 2,057 to 6,006 s each on 4 vCPUs (AMD EPYC, Intel Xeon).", "r²SCAN relaxation in VASP, 128 runs (164 atoms): 803 to 10,857 s each on 16 vCPUs (AMD EPYC, Intel Xeon).", "HSE06 single point in VASP, 4 runs (164 atoms): 1,574 to 2,315 s each on 16 vCPUs (AMD EPYC, Intel Xeon)."]}